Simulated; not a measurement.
{"formula": "NbSi2", "space_group": "P6_222", "property": "relaxed structure and ground state", "method": {"name": "r²SCAN", "program": "dft", "in_general": "The crystal is relaxed with density functional theory in a plane-wave PAW code, using r²SCAN, a meta-GGA functional, with spin. DFT starts from a learned potential's guess (PET-MAD or PET-OMat) where that lies near the starting structure, and from the starting structure too where the guess goes far. A few collinear magnetic orders are tried wherever a moment survives, and the relaxation keeps the starting symmetry unless such an order lowers it. All this is at 0 K, for perfectly ordered crystals, without zero-point energy, spin–orbit coupling, a Hubbard U or long-range dispersion forces."}, "values": {"volume_Å3_per_atom": 14.56, "density_g_per_cm3": 5.67, "formation_energy_eV_per_atom": -0.535, "cohesive_energy_eV_per_atom": 5.79, "band_gap_eV": 0.0, "magnetic_order": "none"}, "structure": {"cell": {"a": 4.796, "c": 6.579}, "sites": [["Nb", "3c", 0.5, 0, 0], ["Si", "6i", 0.1584, 0.3168, 0]], "relaxed_in": "r²SCAN", "starting_structure": "a measured one from the Crystallography Open Database", "before_relaxation": {"space_group": "P6_222", "cell": {"a": 4.797, "c": 6.592}, "sites": [["Nb", "3c", 0.5, 0, 0], ["Si", "6i", 0.1593, 0.3186, 0]]}}, "measured": ["Measured at an unlisted temperature: a = 4.797 Å and c = 6.592 Å (Materials Research Society Symposia Proceedings 646 N4.3.1, 2001; COD 1532204). The relaxed volume is 0.2% smaller. In the measured cell, the relaxed fractional coordinates put every atom within 0.01 Å of its measured place."], "notes_on_the_results": {"notes": ["Relaxed NbSi₂: space group P6_222, 9 atoms in the primitive cell, 14.56 Å³ per atom, 5.67 g/cm³", "Neighbours: Nb has 10 Si (4 at 2.61, 4 at 2.73 and 2 at 2.84 Å) and 4 Nb at 3.25 Å. Si has 5 Si (2 at 2.56, 1 at 2.63 and 2 at 2.84 Å) and 5 Nb (2 at 2.61, 2 at 2.73 and 1 at 2.84 Å).", "Formation energy: −0.535 eV per atom, from bcc Nb (space group Im-3m) and Si (space group Fd-3m).", "Cohesive energy: 5.79 eV per atom, from free atoms. The elements' own are Nb 6.43, Si 4.67. The calculated values leave out spin–orbit coupling, which lowers the cohesive energy of this crystal by 0.04 eV per atom, to 5.75. That estimate has only the changes in the elements' own cohesive energies.", "Magnetism: no moments. No lower state came from starting with parallel spins.", "Band gap (r²SCAN): none, so it is a metal. The density of states at the Fermi level, averaged over about 0.1 eV, is 0.34 per eV per atom."]}, "run_times": {"this_calculation": ["r²SCAN single point, 5 runs (9 atoms): from 7 s (384 k-points, light settings) to 12 s (968 k-points) on 4 vCPUs (AMD EPYC), summing to 50 s.", "r²SCAN relaxation (9 atoms, 384 k-points, 4 steps): 10 s on 4 vCPUs (AMD EPYC).", "r²SCAN single point with band energies (9 atoms, 384 k-points, bands at 152 k-points): 21 s on 4 vCPUs (AMD EPYC).", "Together these used 5.4 vCPU-minutes."]}}